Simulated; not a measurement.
{"formula": "C23H16S", "space_group": "P-1", "property": "effective masses", "method": {"name": "r²SCAN+rVV10 without spin–orbit coupling or phonons, as the bare bands' conductivity masses, averaged over each edge's carriers at 300 K", "program": "The DFT code and BoltzTraP2 26.3.1"}, "notes": ["A carrier's mass is the harmonic mean over directions.", "The distance to the next band is the least at one k-point, among the states within 0.1 eV of the edge.", "Values are capped at 50 mₑ. A heavier mass is only rough, and the interpolation's noise can make it far too light.", "Coordinates of k are in the reciprocal axes of the conventional cell.", "The remaining notes are on the crystal's structure and ground state.", "In a crystal of molecules, the gap in r²SCAN+rVV10 was typically 35 to 45% narrower than by G₀W₀ in our tests."], "structure": {"cell": {"a": 6.245, "b": 10.609, "c": 12.742, "alpha": 108.92, "beta": 101.66, "gamma": 93.18}, "sites": [["C", "2i", 0.0151, 0.0686, 0.2928], ["C", "2i", 0.0354, 0.7254, 0.4117], ["C", "2i", 0.0564, 0.1271, 0.4108], ["C", "2i", 0.0882, 0.7914, 0.5375], ["C", "2i", 0.0873, 0.4027, 0.83], ["C", "2i", 0.1056, 0.6897, 0.2203], ["C", "2i", 0.1537, 0.3656, 0.6426], ["C", "2i", 0.1699, 0.7539, 0.342], ["C", "2i", 0.1714, 0.9099, 0.7772], ["C", "2i", 0.1763, 0.3289, 0.1702], ["C", "2i", 0.2138, 0.9702, 0.9046], ["C", "2i", 0.2169, 0.4313, 0.763], ["C", "2i", 0.2407, 0.7201, 0.1525], ["C", "2i", 0.2771, 0.7718, 0.6077], ["C", "2i", 0.2655, 0.3233, 0.077], ["C", "2i", 0.2874, 0.4073, 0.2803], ["C", "2i", 0.3173, 0.8298, 0.7255], ["C", "2i", 0.3674, 0.8448, 0.3887], ["C", "2i", 0.4204, 0.5212, 0.7978], ["C", "2i", 0.4323, 0.8074, 0.201], ["C", "2i", 0.4658, 0.3983, 0.0924], ["C", "2i", 0.4962, 0.8704, 0.3206], ["C", "2i", 0.4898, 0.4805, 0.2955], ["H", "2i", 0.0174, 0.273, 0.1575], ["H", "2i", 0.0733, 1.0175, 0.9305], ["H", "2i", 0.1306, 0.006, 0.2551], ["H", "2i", 0.1319, 0.4514, 0.9219], ["H", "2i", 0.2025, 0.1093, 0.4637], ["H", "2i", 0.1764, 0.2613, -0.0083], ["H", "2i", 0.1888, 0.6713, 0.0606], ["H", "2i", 0.2156, 0.412, 0.3519], ["H", "2i", 0.246, 0.8944, 0.9451], ["H", "2i", 0.3587, 0.0465, 0.9403], ["H", "2i", 0.3922, 0.7096, 0.5695], ["H", "2i", 0.3514, 0.0611, 0.6421], ["H", "2i", 0.4173, 0.8932, 0.4804], ["H", "2i", 0.4641, 0.8119, 0.7782], ["H", "2i", 0.4686, 0.604, 0.9807], ["H", "2i", 0.4634, 0.1722, 0.8515], ["S", "2i", 0.3425, 0.4153, 0.5746]], "relaxed_in": "r²SCAN+rVV10", "starting_structure": "a measured one from the Crystallography Open Database"}, "values": {"electron_mass_mₑ": 5.6, "electron_masses_by_direction_mₑ": {"at 4° from a": 2.4, "at 11° from the normal to the ab plane": 11, "at 9° from the normal to the ac plane": 49}, "electron_density_of_states_mass_mₑ": 5.9, "effective_density_of_conduction_states_at_300_K_per_cm3": 3.6e+20, "conduction_bottom_at": "zone-boundary point k = (0, 0, 0.5)", "distance_to_the_next_conduction_band_eV": 0.04, "hole_mass_mₑ": 8.5, "hole_masses_by_direction_mₑ": {"at 3° from a": 3.3, "at 6° from the normal to the ab plane": 24, "at 6° from b": "over 50"}, "hole_density_of_states_mass_mₑ": 9.9, "effective_density_of_valence_states_at_300_K_per_cm3": 7.8e+20, "valence_top_at": "near k = (0.03, −0.42, 0.5)", "distance_to_the_next_valence_band_eV": 0.0}, "ground_state": {"method": "r²SCAN+rVV10", "program": "dft", "energy_above_hull_meV_per_atom": 141, "magnetic_order": "none"}, "notes_on_the_results": {"notes": ["The conduction band comes within 0.02 eV of its bottom at a point near k = (0.03, −0.42, 0.5) too.", "Holes, whose edge lies at a point near k = (0.03, −0.42, 0.5): 3.34 mₑ at 3° from a, 23.6 at 6° from the normal to the ab plane and 100 at 6° from b, with a harmonic mean of 8.54. Their density-of-states mass, with all bands and valleys, is 9.91 mₑ. At the edge's own wavevector, the next band lies 0.02 eV lower. Among the states within 0.1 eV of the edge, that vertical distance falls to zero.", "The remaining notes are on the crystal's structure and ground state.", "Its volume ends 7% smaller than in the measured structure from which it began. The calculation leaves out thermal and zero-point expansion."], "on_the_method": {"known_error": "We have no test on crystals of molecules or on bands as narrow as its electrons' and holes', whose masses depend strongly on the functional, and whose real carriers often hop as small polarons."}}, "run_times": {"this_property": ["r²SCAN+rVV10 single point with band energies, 6 runs (80 atoms, 16 k-points): from 9 s (bands at 2 k-points) to 3.2 min (bands at 320 k-points) on 16 vCPUs, summing to 6.2 min.", "BoltzTraP2, band interpolation and Boltzmann transport (80 atoms, 4 bands, 331 irreducible k-points): 3 s on 4 vCPUs (AMD EPYC).", "Together these used 99 vCPU-minutes."]}}